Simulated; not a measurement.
{"formula": "Y2Co2SiC", "space_group": "Immm", "property": "altermagnetism and spin splitting", "method": {"name": "r²SCAN", "program": "dft", "known_error": "Its classing of a given order agreed with a second analysis for all 137 antiferromagnets in our tests, so it is as sure as the calculated order and structure."}, "notes": ["In the calculated order, spins are opposed in all of the Co–Co pairs at 2.54 Å and in none at 3.55 Å. The real crystal's pattern can be another.", "The remaining notes are on the crystal's structure and ground state.", "r²SCAN can give a metal moments that are too large, or that the real one lacks, and can choose the wrong order."], "structure": {"cell": {"a": 3.781, "b": 6.089, "c": 8.601}, "sites": [["Y", "4i", 0, 0, 0.3074], ["Co", "4g", 0, 0.2085, 0], ["Si", "2b", 0, 0.5, 0.5], ["C", "2d", 0.5, 0, 0.5]], "relaxed_in": "r²SCAN", "starting_structure": "a calculated one, made by putting other elements into a structure from the Materials Project or the Crystallography Open Database and relaxing it with the learned potential PET-OMat"}, "values": {"is_altermagnet": false, "largest_spin_moment_within_a_sphere_μB": 0.82}, "ground_state": {"method": "r²SCAN", "program": "dft", "energy_above_hull_meV_per_atom": 0, "magnetic_order": "antiferromagnetic"}, "notes_on_the_results": {"notes": ["It isn't an altermagnet, since a translation takes one spin's atoms to the other's, which makes the two spins' bands the same at every k-point. None of the orders that were searched is one."]}}